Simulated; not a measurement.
{"formula": "Sr2Pt7ZnP3", "space_group": "I-4m2", "property": "Bader charges", "method": {"name": "r²SCAN, with Bader's analysis of the density", "program": "our DFT code", "known_error": "In our tests on over 100 crystals, our DFT code's and VASP's mean charges of an element differed by 0.01 e in the median, and by about 0.3 e at most, in perchlorates, where our DFT code's match a calculation with all the electrons."}, "notes": ["Sites are numbered by element in the order of the structure's list, and are given only where an element's atoms differ by 0.05 e or more.", "A Bader charge is not an oxidation state: in a salt it's usually smaller, and in an alloy it also counts how the atoms share the space.", "Our own script averages the atoms' charges, and gives any maximum of the density on a bond between two like atoms of a non-metal or metalloid to those atoms.", "Electrons between the atoms, as in an electride, count as an atom's unless the density has a maximum there.", "The values leave out spin–orbit coupling."], "structure": {"cell": {"a": 4.092, "c": 26.932}, "sites": [["Sr", "4e", 0, 0, 0.3358], ["Pt", "2a", 0, 0, 0], ["Pt", "4e", 0, 0, 0.2065], ["Pt", "4f", 0, 0.5, 0.0703], ["Pt", "4f", 0, 0.5, 0.5716], ["Zn", "2b", 0, 0, 0.5], ["P", "2c", 0, 0.5, 0.25], ["P", "4e", 0, 0, 0.1192]], "relaxed_in": "r²SCAN", "starting_structure": "a calculated one, made by putting other elements into a structure from the Materials Project or the Crystallography Open Database and relaxing it with the learned potential PET-OMat"}, "values": {"mean_charges_e": {"Sr": 1.41, "Pt": -0.46, "Zn": 0.79, "P": -0.14}, "charges_of_unlike_sites_e": {"Pt1": -0.37, "Pt2": -0.69, "Pt3": -0.36, "Pt4": -0.36, "P1": -0.28, "P2": -0.07}, "mean_basin_volumes_Å3": {"Sr": 15.8, "Pt": 19.8, "Zn": 10.6, "P": 15.0}}, "ground_state": {"method": "r²SCAN", "program": "our DFT code", "energy_above_hull_meV_per_atom": 8, "magnetic_order": "none"}, "run_times": {"this_property": ["Our DFT code, r²SCAN single point with Bader charges (13 atoms, 400 k-points): 65 s on 4 vCPUs (AMD EPYC)."]}}